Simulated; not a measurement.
{"formula": "HfZrSn4", "space_group": "Amm2", "property": "plasma frequency and Fermi velocity", "method": {"name": "r²SCAN", "program": "The DFT code and BoltzTraP2 26.3.1", "known_error": "In our tests on 28 metals, its plasma frequencies missed the measured ones by 13% in the median and were mostly too high, most of all in the magnets Fe and FeSn, at 1.7 and 2.6 times the measured."}, "notes": ["BoltzTraP2 interpolated the bands from 4784 irreducible k-points. The sums over the Fermi surface are at 300 K, without spin–orbit coupling. The plasma frequency is Drude's, unscreened. All electrons are taken to have one mean free path λ, which isn't calculated. Correlations that make electrons heavier are left out."], "structure": {"cell": {"a": 4.198, "b": 4.141, "c": 15.818}, "sites": [["Hf", "2a", 0, 0, 0], ["Zr", "2b", 0.5, 0, 0.2077], ["Sn", "2a", 0, 0, 0.3545], ["Sn", "2a", 0, 0, 0.6687], ["Sn", "2b", 0.5, 0, 0.5369], ["Sn", "2b", 0.5, 0, 0.8544]], "relaxed_in": "r²SCAN", "starting_structure": "a calculated one from the Open Quantum Materials Database"}, "values": {"plasma_frequency_eV": 3.25, "rms_fermi_velocity_1e5_m_per_s": 5.66, "resistivity_times_mean_free_path_1e-16_ohm_m2": 28.3, "lowest_plasma_frequency_eV": 2.11, "highest_plasma_frequency_eV": 3.76, "resistivity_times_mean_free_path_along_best_axis_1e-16_ohm_m2": 21.9, "resistivity_times_mean_free_path_along_worst_axis_1e-16_ohm_m2": 52.0}, "ground_state": {"method": "r²SCAN", "program": "dft", "energy_above_hull_meV_per_atom": 37, "magnetic_order": "none"}, "notes_on_the_results": {"notes": ["The plasma frequency is 3.76 eV along a, 3.63 along b and 2.11 along c, with a root mean square of 3.25. On their own k-mesh, these sums have 0.29 states per eV and atom at the Fermi level.", "The resistivity times λ is 21.9 × 10⁻¹⁶ Ω m² along a, 24.2 along b and 52.0 along c, with a harmonic mean of 28.3."]}, "run_times": {"this_property": ["r²SCAN single point with band energies (6 atoms, 336 k-points, bands at 112 k-points): 25 s on 4 vCPUs (AMD EPYC).", "r²SCAN single point with band energies, 9 runs (6 atoms, 336 k-points): from 10 s (bands at 302 k-points) to 57 s (bands at 2,392 k-points) on 16 vCPUs (AMD EPYC), summing to 3.7 min.", "BoltzTraP2, band interpolation and Boltzmann transport, 4 runs (6 atoms, 5 bands): from 4 s (112 irreducible k-points) to 18 s (1,734 irreducible k-points) on 4 vCPUs (AMD EPYC), summing to 34 s.", "BoltzTraP2, band interpolation and Boltzmann transport (6 atoms, 5 bands, 4,784 irreducible k-points): 72 s on 32 vCPUs (AMD EPYC).", "Together these used 1.7 vCPU-hours."]}}